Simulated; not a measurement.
{"formula": "K2CuSb", "space_group": "Cmcm", "property": "orbital make-up of the electronic states", "method": {"name": "r²SCAN+rVV10, with Löwdin's projections of the states", "program": "our DFT code", "known_error": "In our tests on 61 crystals, our DFT code and VASP agreed within 0.05 eV on a centre and 1 point on a share nine times in ten, but another choice of orbitals often changes a share by 10 to 60% of itself, and typically moves a centre by 0.1 eV, or by 0.3 for an early metal's d and 0.7 for a metal's p."}, "notes": ["Our DFT code projects the states on free atoms' orbitals, made orthogonal by Löwdin's method, and our own script averages over energy, so counts and shares are approximate.", "A shell's centre is the mean energy of the middle 80% of its filled states, over all its element's atoms, and its marks are the means around their 10% and 90% points. Its count includes its share of the bonds, so a formally empty shell has one too.", "Energies are from the valence-band top, and states are counted down to −12 eV, or −17 for K 3p, Sb 5s and Sb 5p. A shell may have gaps between its marks, so its centre is a mean and needn't be a level. Weight in a distant band can pull a mark far out, and the centre too.", "The shares of the highest filled and the lowest empty state are means over any states that are degenerate with them. Those within 0.3 eV can differ, since a flatter band nearby can outweigh that state.", "These states are calculated without spin–orbit coupling, which would split Sb 5p.", "The remaining notes are on the crystal's structure and ground state.", "The gap in r²SCAN+rVV10 is typically 20 to 30% too narrow, by our tests."], "caution": "Some of these results are doubtful; see the notes after them.", "structure": {"cell": {"a": 10.451, "b": 7.86, "c": 6.164}, "sites": [["K", "8g", 0.168, 0.3445, 0.25], ["Cu", "4a", 0, 0, 0], ["Sb", "4c", 0, 0.7506, 0.25]], "relaxed_in": "r²SCAN+rVV10", "starting_structure": "a calculated one from the Materials Project"}, "values": {"filled_shells": {"K 3p": {"electrons_per_atom": 6.0, "centre_eV": -14.78, "lower_mark_eV": -14.9, "upper_mark_eV": -14.6}, "Cu 3d": {"electrons_per_atom": 9.8, "centre_eV": -1.88, "lower_mark_eV": -2.5, "upper_mark_eV": -1.2}, "Sb 5s": {"electrons_per_atom": 1.7, "centre_eV": -8.46, "lower_mark_eV": -8.8, "upper_mark_eV": -6.0}, "Sb 5p": {"electrons_per_atom": 4.6, "centre_eV": -1.38, "lower_mark_eV": -3.1, "upper_mark_eV": -0.3}}, "shares_within_0.3_eV_of_the_valence_band_top_percent": {"Sb 5p": 68, "Cu 3d": 21, "the rest": 11}, "shares_within_0.3_eV_of_the_conduction_band_bottom_percent": {"Sb 5p": 6, "Cu 3d": 1, "the rest": 93}, "shares_of_the_highest_filled_state_percent": {"Sb 5p": 73, "Cu 3d": 19, "the rest": 7}, "shares_of_the_lowest_empty_state_percent": {"Sb 5p": 3, "the rest": 97}}, "ground_state": {"method": "r²SCAN+rVV10", "program": "our DFT code", "energy_above_hull_meV_per_atom": 30, "magnetic_order": "none"}, "notes_on_the_results": {"notes": ["The highest energy at which K 3p holds most of the states is −14.58 eV, and the next band begins 5.60 eV above that.", "The rest of the states lies in shells that aren't named, such as most elements' outer s, or in no orbital, as between the atoms. At the conduction-band bottom it is so large that the named shells are a poor description. Most metals' empty p shells aren't projected on, so their neighbours' counts and shares take in part of that weight."]}, "run_times": {"this_property": ["Our DFT code, r²SCAN+rVV10 single point with density of states (8 atoms, 4×4×4 k-mesh, 9×9×9 k-mesh for the density of states): 21 s on 16 vCPUs (AMD EPYC)."]}}